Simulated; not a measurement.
{"formula": "DyAgSe2", "space_group": "P2_12_12_1", "property": "refractive index and optical absorption", "method": {"name": "r²SCAN by independent particles, moved to HSE06's gap, without excitons, local fields, phonons or spin–orbit coupling", "program": "our DFT code"}, "notes": ["The 4f electrons of Dy are held in the core, so every transition from or to them is missing, and the real crystal can absorb light below these onsets.", "The onsets share the error of HSE06's gap. In our tests on 80 compounds of Cu or Ag, HSE06 missed the measured gap by 0.35 eV on average, and was usually too narrow.", "The remaining notes are on the crystal's structure and ground state.", "A real form can lie above another if it is made at high pressure or temperature. DFT can also misrank two forms, as r²SCAN puts rutile above anatase, and hcp Co above bcc.", "Dy is calculated as trivalent, with its 4f electrons held in the core, so their moment and levels are left out. Its PAW file is pslibrary's, regenerated with an added f projector that was set by agreement with VASP.", "r²SCAN puts Cu's and Ag's filled d levels too high, so such a compound's gap is typically 0.6 to 1.1 eV too narrow, and can close."], "caution": "Some of these results are doubtful; see the notes after them.", "values": {"refractive_index_at_long_wavelengths": 2.72, "electronic_permittivity": 7.37, "refractive_index_at_589_nm": 3.01, "refractive_index_at_589_nm_by_polarisation": {"along a": 2.95, "along b": 3.04, "along c": 3.03}, "birefringence_at_long_wavelengths": 0.089, "birefringence_at_589_nm": 0.094, "abbe_number": null, "onset_of_direct_absorption_at_1_per_μm_eV": 2.65, "onset_above_band_gap_eV": 0.64, "onset_of_direct_absorption_at_10_per_μm_eV": 2.98, "direct_absorption_at_589_nm_per_μm": 0.052, "efficiency_of_an_ideal_solar_cell_0.5_μm_thick_by_direct_absorption_percent": 9.8}, "structure": {"cell": {"a": 4.233, "b": 6.807, "c": 13.758}, "sites": [["Ag", "4a", 0.0056, 0.2061, 0.3739], ["Dy", "4a", 0.2268, 0.7058, 0.3724], ["Se", "4a", 0.2276, 0.5893, 0.7261], ["Se", "4a", 0.2328, 0.9906, 0.526]], "relaxed_in": "r²SCAN", "starting_structure": "a calculated one from the Materials Project"}, "ground_state": {"method": "r²SCAN", "program": "our DFT code", "energy_above_hull_meV_per_atom": 10, "magnetic_order_without_4f_moments": "none"}, "notes_on_the_results": {"notes": ["Every transition is moved up by 0.44 eV, which makes the least direct gap 2.01 eV, as in HSE06. That is also its band gap.", "The transition across r²SCAN's least direct gap, at Γ, is weak: its Kane energy 2|p|²/m is 0.05 eV, as a mean over polarisations (0.00 along a, 0.06 along b and 0.08 along c). That is summed over the 2 transitions within about 0.03 eV of the lowest. The first transition at that point whose mean Kane energy is 1 eV or more lies 0.74 eV higher.", "Direct absorption that is under 1 per μm, but can still matter in a thick piece, begins at the least direct gap of 2.01 eV.", "Some polarisation reaches 1 per μm at 2.47 eV, and at 2.71 eV all of them do, a spread of 0.24 eV. By axis, it is first reached at 2.47 eV along a, 2.71 eV along b and 2.68 eV along c.", "Up to 9 eV, the mean ε₂, smoothed, has a peak of 11 at 3.8 eV.", "Light of 589 nm lies above the direct gap, so the index there is the real part of a complex one, which we haven't tested and which can change fast with the wavelength. The mean index rises by 0.3201 from 656 to 486 nm, for an Abbe number of 6.3, which doesn't count, since the crystal absorbs at or near those wavelengths.", "Sunlight (AM1.5G) offers 14.4 mA/cm² above the band gap of 2.01 eV, of which a film 500 nm thick on a mirror, with no reflection at its front, absorbs 6.3. With only the radiative loss of a perfect absorber with that gap, a film's efficiency would be 9.8%.", "The remaining notes are on the crystal's structure and ground state.", "The crystal lies 10 meV per atom above another structure of this formula, one built by analogy with a form of DyAgTe₂, in space group P-42_1m."], "on_the_method": {"known_error": "We have no test with 4f electrons held in the core, and in our tests on 54 other crystals with direct gaps over 1.2 eV, it missed the refractive index measured below the gap by 3% on average."}}, "run_times": {"this_property": ["Our DFT code, HSE06 single point with band energies (16 atoms, 24 k-points, bands at 5 k-points): 4.5 min on 16 vCPUs (AMD EPYC).", "Our DFT code, r²SCAN single point with independent-particle optics, 2 runs (16 atoms, 40 k-points): 70 s (1 k-point for the optics, 48 empty bands) and 21 min (93 empty bands) on 4 vCPUs (AMD EPYC).", "Together these used 2.7 vCPU-hours."]}}